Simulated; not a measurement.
{"formula": "Zr3O3N2", "space_group": "Cmc2_1", "property": "spin–orbit splittings at the band edges", "method": {"name": "r²SCAN with spin–orbit coupling", "program": "dft", "known_error": "In our tests on 11 semiconductors with no atom heavier than tellurium, r²SCAN's split-off energies were typically 5% under the measured ones (in Carrier and Wei, arXiv:cond-mat/0403409), while its gaps are usually too narrow, and its spin splittings have had only one test against measurement (Sakano et al., arXiv:1205.3005)."}, "notes": ["The bands, and so the gap, were made self-consistent with spin–orbit coupling, with no atom moved.", "Coordinates of k are in the reciprocal axes of the conventional cell.", "The remaining notes are on the crystal's structure and ground state.", "The gap in r²SCAN is typically 20 to 30% too narrow, by our tests."], "structure": {"cell": {"a": 3.966, "b": 10.741, "c": 10.794}, "sites": [["Zr", "4a", 0, 0.1352, 0], ["Zr", "4a", 0, 0.1372, 0.3839], ["Zr", "4a", 0, 0.1841, 0.69], ["O", "4a", 0, 0.0433, 0.822], ["O", "4a", 0, 0.245, 0.1793], ["O", "4a", 0, 0.308, 0.5203], ["N", "4a", 0, 0.048, 0.5524], ["N", "4a", 0, 0.2924, 0.8636]], "relaxed_in": "r²SCAN", "starting_structure": "a calculated one from the Materials Project"}, "values": {"r²SCAN_gap_without_the_coupling_eV": 3.24, "r²SCAN_gap_with_the_coupling_eV": 3.24, "valence_top_at": "near k = (0.17, 1, 0)", "conduction_bottom_at": "near k = (0, 0.83, 0)", "valence_spin_splitting_meV": 5, "conduction_spin_splitting_meV": 5}, "ground_state": {"method": "r²SCAN", "program": "dft", "energy_above_hull_meV_per_atom": 67, "magnetic_order": "none"}, "notes_on_the_results": {"notes": ["Without the coupling, neither edge is a threefold level that lies clear of the other bands, so no split-off energy is given.", "Spins at the valence edge: the band's two branches lie 4.6 meV apart. The edge is a valley away from the k-points at which time reversal makes them meet, so it has no linear coefficient. Of such points the band comes nearest to the edge at the zone-boundary point k = (0, 1, 0), 50 meV lower, near which its branches part by 2αk, with α of 0.05 eV Å along [1 0 0] and next to nothing across it.", "Spins at the conduction edge: the band's two branches lie 4.9 meV apart. The edge lies 0.097 Å⁻¹ from the zone-boundary point k = (0, 1, 0), where time reversal makes them meet, and 13 meV lower than the band there. That is more than the splitting, so the edge has been moved by something else, and no linear coefficient describes it. Close to that point the band's branches part by 2αk, with α of 0.06 eV Å along [0 1 0] and next to nothing across it, which doesn't count as the edge's.", "The remaining notes are on the crystal's structure and ground state.", "Another structure of this formula, one from the Materials Project in space group Cm, lies 64 meV per atom below the crystal."]}, "run_times": {"this_property": ["r²SCAN+SOC single point with band energies (16 atoms, 48 k-points, with a search for the band edges over many further k-points): 56 s on 16 vCPUs (AMD EPYC)."]}}